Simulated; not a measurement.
{"formula": "SrIrO4", "space_group": "Cmc2_1", "property": "effective masses", "method": {"name": "r²SCAN without spin–orbit coupling or phonons, as the bare bands' conductivity masses, averaged over each edge's carriers at 300 K", "program": "The DFT code and BoltzTraP2 26.3.1", "known_error": "We have no test on magnets, whose masses depend strongly on the functional."}, "notes": ["A carrier's mass is the harmonic mean over directions.", "The distance to the next band is the least at one k-point, among the states within 0.1 eV of the edge.", "The masses are averaged over magnetic domains.", "The moments are held in their order, which a real crystal may have lost at 300 K. Another order, even of nearly the same energy, can halve or double a heavy mass.", "The remaining notes are on the crystal's structure and ground state.", "The ground state's two gaps alone don't show whether spin–orbit coupling has inverted the bands.", "With spin–orbit coupling a gap in r²SCAN is usually too narrow, unless the bands are inverted, so it needn't be nearer the real one than the gap without.", "The magnetic orders were compared without spin–orbit coupling, which is strong on Ir, and can change which is lowest.", "r²SCAN can choose the wrong magnetic order, or give one to a crystal that really has none."], "caution": "Some of these results are doubtful; see the notes after them.", "structure": {"cell": {"a": 3.831, "b": 14.413, "c": 5.753}, "sites": [["Sr", "4a", 0, 0.1548, 0], ["Ir", "4a", 0, 0.4132, 0.0528], ["O", "4a", 0, 0.0778, 0.5707], ["O", "4a", 0, 0.3035, 0.2306], ["O", "4a", 0, 0.3472, 0.782], ["O", "4a", 0, 0.4687, 0.3846]], "relaxed_in": "r²SCAN", "starting_structure": "a calculated one from the Alexandria database"}, "values": {"electron_mass_mₑ": 1.1, "electron_masses_by_direction_mₑ": {"along a": 0.44, "along c": 2.9, "along b": 7.0}, "electron_density_of_states_mass_mₑ": 1.8, "effective_density_of_conduction_states_at_300_K_per_cm3": 6.1e+19, "distance_to_the_next_conduction_band_of_its_spin_eV": 0.0, "hole_mass_mₑ": 2.4, "hole_masses_by_direction_mₑ": {"along a": 1.2, "along c": 3.9, "along b": 7.0}, "hole_density_of_states_mass_mₑ": 7.1, "effective_density_of_valence_states_at_300_K_per_cm3": 4.8e+20, "distance_to_the_next_valence_band_of_its_spin_eV": 0.0}, "ground_state": {"method": "r²SCAN", "program": "dft", "energy_above_hull_meV_per_atom": 64, "magnetic_order": "antiferromagnetic"}, "notes_on_the_results": {"notes": ["Spin–orbit coupling, which is left out, takes much of r²SCAN's gap, so the real masses may be far from these, and even several times lighter.", "The gap of these bands, 0.30 eV, is well under HSE06's, 1.38, but HSE06 can overstate the gaps of such compounds, so either may be the nearer.", "The real crystal may be a metal, without these band edges.", "The magnetic cell is twice as large as the crystal's primitive cell. That folds the bands, so the next band can be the same one, brought from another wavevector.", "The remaining notes are on the crystal's structure and ground state.", "Another structure of this formula, one built by analogy with a form of SrUO₄, in space group Pbcm, lies 51 meV per atom below the crystal.", "Without a U, the gap in r²SCAN of a compound with moments on an open d shell can be several times too narrow."]}, "run_times": {"this_property": ["r²SCAN single point with band energies, 6 runs (24 atoms, 144 k-points, spin-polarised): from 59 s (bands at 55 k-points) to 2.5 min (bands at 320 k-points) on 16 vCPUs (AMD EPYC), summing to 11 min.", "BoltzTraP2, band interpolation and Boltzmann transport (24 atoms, 16 bands, 657 irreducible k-points): 31 s on 4 vCPUs (AMD EPYC).", "Together these used 3.0 vCPU-hours."]}}